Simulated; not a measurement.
{"series": "The Al adatom on PtAl2 (fluorite)", "what_changes": "the face", "about": "These values are gathered from the members' own records, and the series may have further members that aren't given here. A pair of members is compared in the methods that have both. The methods disagree on it if two put it in opposite orders, each by more than any stated margin, and it's otherwise too close to tell if one is within that margin. Signs are counted likewise. A percentage is null where the mean size is within the margin. Agreement between methods doesn't show that they're right.", "quantities": [{"quantity": "its migration barrier in the easiest direction, in eV", "methods_and_checks": ["Plane-wave DFT, on the structures of each member's meta-GGA, which began from a learned potential's search. PBEsol and RPBE are single points. A migration barrier is the highest saddle of the lowest route found on which the defect advances without end, over the lowest form that has the same atoms, which needn't lie on that route. The faces are bare and relaxed, and are ideal cuts unless a note says otherwise. A plane's energy here is the mean of an ideal cut's two sides, so a single face of another plane can be lower. This method missed its lab check. The main method differed from 11 measured barriers of a metal's own adatom, on faces of Al, Cu, Ir, Rh and W, by 22% on average (9 too high), and gave no value for 1 more. Our limit for passing is 20%. Vacancies, formation energies and compounds' faces are unchecked."], "members": [{"member": "(110)", "note": "Its cell has 60 sites. In r²SCAN the Al adatom on (110) forms for under 0.15 eV, so in equilibrium this face wouldn't stay as it was cut. In r²SCAN the Pt adatom on (110) forms for under 0.15 eV, so in equilibrium this face wouldn't stay as it was cut.", "r²SCAN": 0.85, "PBEsol": 0.8, "RPBE": 0.76}, {"member": "(111)", "note": "Its cell has 81 sites.", "r²SCAN": 0.95, "PBEsol": 0.93, "RPBE": 0.77}], "agreement": {"margin": 0.05, "all methods": {"on_each_member's_sign": {"agree": 2, "disagree": 0}, "on_each_pair's_order": {"agree": 0, "disagree": 0, "too_close_to_tell": 1}}, "PBEsol against r²SCAN": {"on_each_member's_sign": {"agree": 2, "disagree": 0}, "on_each_pair's_order": {"agree": 1, "disagree": 0}, "mean_difference": -0.035, "mean_absolute_difference_as_percent_of_the_mean_size": 3.9, "mean_absolute_difference_in_changes_between_members_as_percent_of_their_mean_size": 30.0}, "RPBE against r²SCAN": {"on_each_member's_sign": {"agree": 2, "disagree": 0}, "on_each_pair's_order": {"agree": 0, "disagree": 0, "too_close_to_tell": 1}, "mean_difference": -0.135, "mean_absolute_difference_as_percent_of_the_mean_size": 15.0, "mean_absolute_difference_in_changes_between_members_as_percent_of_their_mean_size": 90.0}}}]}